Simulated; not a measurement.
{"formula": "SrPd4In", "space_group": "F-43m", "property": "electric field gradients and quadrupole couplings", "method": {"name": "r²SCAN", "program": "our DFT code", "known_error": "In our tests on 74 crystals, 83 quadrupole couplings of various elements lay typically 10% from the measured ones, and within 25% four times in five, though small ones can be far off."}, "notes": ["The gradients are for atoms at rest. Vzz is the tensor's principal value of largest size. A coupling is the size of eQVzz/h, for the isotope's tabulated quadrupole moment Q (Stone, IAEA, INDC(NDS)-0833, 2021).", "Spin–orbit coupling is left out, which can move the gradients at and beside In. In our tests it moved some heavy elements' by next to nothing, and Bi's in Bi₂Se₃ by over half.", "The gradient at Pd is what is left of large parts that cancel. In our repeats of gradients over 0.3 × 10²¹ V/m² that passed our other checks, our DFT code's and VASP's sizes differed by over a quarter at 3 of 36 sites of Pd and 12 of 55 of Pt."], "structure": {"cell": {"a": 7.674}, "sites": [["Sr", "4a", 0, 0, 0], ["Pd", "16e", 0.6242, 0.6242, 0.6242], ["In", "4c", 0.25, 0.25, 0.25]], "relaxed_in": "r²SCAN", "starting_structure": "a calculated one from the Alexandria database"}, "values": {"sites": {"Sr": {"Vzz_1e21_V_per_m2": 0.0}, "Pd": {"Vzz_1e21_V_per_m2": -7.32, "asymmetry": 0.0, "Vzz_axis": "along ⟨111⟩", "isotope": "105Pd", "quadrupole_coupling_size_MHz": 117, "highest_NQR_line_MHz": 35.1}, "In": {"Vzz_1e21_V_per_m2": 0.0}}}, "ground_state": {"method": "r²SCAN", "program": "our DFT code", "energy_above_hull_meV_per_atom": 88, "magnetic_order": "none"}, "notes_on_the_results": {"notes": ["Among the atoms of Pd, Vzz lies along 4 different directions.", "By Löwdin's projections, Pd's d orbitals hold 9.35 electrons, and dxy + dx²−y² − (dxz + dyz)/2 − dz² is +0.09, with z along the axis of Vzz. These counts move charge from anions to cations, so they compare only between sites with like neighbours, and to about 0.03 electron. A positive imbalance makes Vzz more positive, but uneven p orbitals, which aren't counted, often outweigh it."]}, "run_times": {"this_property": ["Our DFT code, r²SCAN single point with electric field gradients, 2 runs (6 atoms): 12 s (12×12×12 k-mesh) and 14 s (15×15×15 k-mesh) on 4 vCPUs (AMD EPYC).", "Our DFT code, r²SCAN single point (6 atoms, 9×9×9 k-mesh): 6 s on 4 vCPUs (AMD EPYC).", "Together these used 2.1 vCPU-minutes."]}}